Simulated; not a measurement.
{"formula": "Mg4P6N12S", "space_group": "I-43m", "property": "phonon spectrum", "method": {"name": "harmonic phonons by finite displacements in r²SCAN", "program": "The DFT code for the forces and phonopy 4.13 for the interpolation, with our own scripts for the force constants and sums", "known_error": "In our tests of r²SCAN on insulators without moments, the highest optical frequency at Γ, without any longitudinal shift, was typically 1.3% from the measured one (91 crystals) and the entropy at 298 K 1.2% (62), with nine in ten within about 6 and 4%, but one soft polar mode was 30% too low."}, "notes": ["The force constants are from frozen waves at 5 distinct wavevectors, on a superlattice that is at least 16 Å across.", "The LO–TO splitting is from Born charges and ε∞ found by perturbation theory with r²SCAN.", "The optical frequencies at Γ are without the shift of the longitudinal modes.", "The sums over the modes are given whether or not the crystal survives to each temperature, and leave out anharmonicity and thermal expansion.", "An instability between the calculated wavevectors could be missed, as could a weak one to a uniform strain.", "The Debye temperature is that of a Debye spectrum with the same mean frequency, and can lie far from the usual one, which rests on the sound waves.", "The dispersion's lines are in the reciprocal axes of the conventional cell, and run from Γ up to the wave that doubles the primitive cell. A point with * is interpolated, which is least sure for the lowest branches, and can make a real mode imaginary. At ζ = 0 the longitudinal modes have their shift for that direction.", "The remaining notes are on the crystal's structure and ground state.", "The gap in r²SCAN is typically 20 to 30% too narrow, by our tests."], "structure": {"cell": {"a": 8.285}, "sites": [["Mg", "8c", 0.1713, 0.1713, 0.1713], ["P", "12d", 0.25, 0.5, 0], ["N", "24g", 0.1428, 0.1428, 0.4173], ["S", "2a", 0, 0, 0]], "relaxed_in": "r²SCAN", "starting_structure": "a measured one from the Crystallography Open Database"}, "values": {"has_imaginary_modes": false, "highest_frequency_cm-1": 1186, "optical_frequencies_at_gamma_cm-1": [173, 173, 173, 190, 190, 190, 214, 214, 214, 287, 287, 296, 300, 300, 300, 308, 314, 314, 314, 345, 345, 345, 397, 397, 397, 404, 404, 431, 450, 450, 450, 532, 532, 532, 567, 567, 567, 603, 603, 603, 674, 674, 714, 735, 735, 735, 759, 759, 851, 851, 851, 898, 898, 898, 983, 1035, 1035, 1035, 1051, 1051, 1051, 1141, 1141, 1165, 1165, 1165], "highest_longitudinal_frequency_at_gamma_cm-1": 1176, "frequencies_at_zone_boundary_cm-1": {"N": [113, 115, 144, 151, 175, 178, 185, 196, 230, 230, 231, 241, 243, 258, 269, 271, 273, 278, 309, 335, 336, 341, 343, 356, 373, 374, 374, 407, 408, 411, 439, 457, 474, 479, 486, 501, 538, 541, 553, 593, 593, 596, 621, 669, 689, 714, 724, 738, 768, 783, 806, 825, 844, 847, 864, 908, 931, 1006, 1013, 1028, 1048, 1055, 1059, 1130, 1144, 1163, 1163, 1171, 1186], "H": [148, 148, 148, 185, 185, 185, 204, 204, 204, 232, 232, 243, 243, 243, 293, 293, 293, 316, 316, 316, 350, 358, 358, 358, 359, 359, 366, 366, 366, 427, 427, 427, 482, 482, 482, 482, 530, 530, 571, 571, 571, 626, 626, 626, 714, 714, 723, 799, 799, 799, 810, 810, 810, 845, 893, 893, 893, 1021, 1021, 1021, 1055, 1055, 1055, 1109, 1160, 1160, 1178, 1178, 1178]}, "dispersion_cm-1": {"(ζ, 0, 0)": {"ζ = 0": [0, 0, 0, 173, 173, 173, 190, 190, 191, 214, 214, 221, 287, 287, 296, 300, 300, 300, 308, 314, 314, 315, 345, 345, 363, 397, 397, 397, 404, 404, 431, 450, 450, 455, 532, 532, 532, 567, 567, 587, 603, 603, 629, 674, 674, 714, 735, 735, 735, 759, 759, 851, 851, 872, 898, 898, 913, 983, 1035, 1035, 1051, 1051, 1051, 1141, 1141, 1165, 1165, 1165, 1176], "ζ = 1/2": [110, 110, 153, 171, 171, 181, 182, 198, 198, 213, 230, 230, 234, 265, 273, 288, 288, 313, 325, 325, 335, 346, 346, 348, 350, 372, 381, 381, 411, 429, 442, 459, 459, 474, 487, 487, 549, 560, 574, 574, 580, 615, 615, 640, 708, 714, 720, 764, 764, 776, 791, 830, 830, 859, 900, 900, 908, 999, 1027, 1027, 1053, 1055, 1055, 1123, 1146, 1167, 1171, 1171, 1178], "ζ = 1": [148, 148, 148, 185, 185, 185, 204, 204, 204, 232, 232, 243, 243, 243, 293, 293, 293, 316, 316, 316, 350, 358, 358, 358, 359, 359, 366, 366, 366, 427, 427, 427, 482, 482, 482, 482, 530, 530, 571, 571, 571, 626, 626, 626, 714, 714, 723, 799, 799, 799, 810, 810, 810, 845, 893, 893, 893, 1021, 1021, 1021, 1055, 1055, 1055, 1109, 1160, 1160, 1178, 1178, 1178]}, "(ζ, ζ, 0)": {"ζ = 0": [0, 0, 0, 173, 173, 173, 190, 190, 191, 214, 214, 221, 287, 287, 296, 300, 300, 300, 308, 314, 314, 315, 345, 345, 363, 397, 397, 397, 404, 404, 431, 450, 450, 455, 532, 532, 532, 567, 567, 587, 603, 603, 629, 674, 674, 714, 735, 735, 735, 759, 759, 851, 851, 872, 898, 898, 913, 983, 1035, 1035, 1051, 1051, 1051, 1141, 1141, 1165, 1165, 1165, 1176], "ζ = 1/4*": [64, 79, 135, 164, 168, 179, 188, 190, 194, 211, 222, 228, 251, 267, 278, 286, 294, 311, 315, 326, 333, 342, 342, 348, 355, 380, 386, 400, 409, 420, 420, 455, 461, 468, 506, 517, 530, 566, 568, 587, 594, 603, 623, 671, 681, 714, 727, 737, 750, 769, 780, 840, 847, 859, 885, 903, 924, 990, 1028, 1031, 1049, 1054, 1056, 1134, 1142, 1164, 1167, 1168, 1180], "ζ = 1/2": [113, 115, 144, 151, 175, 178, 185, 196, 230, 230, 231, 241, 243, 258, 269, 271, 273, 278, 309, 335, 336, 341, 343, 356, 373, 374, 374, 407, 408, 411, 439, 457, 474, 479, 486, 501, 538, 541, 553, 593, 593, 596, 621, 669, 689, 714, 724, 738, 768, 783, 806, 825, 844, 847, 864, 908, 931, 1006, 1013, 1028, 1048, 1055, 1059, 1130, 1144, 1163, 1163, 1171, 1186]}, "(ζ, ζ, ζ)": {"ζ = 0": [0, 0, 0, 173, 173, 173, 190, 190, 191, 214, 214, 221, 287, 287, 296, 300, 300, 300, 308, 314, 314, 315, 345, 345, 363, 397, 397, 397, 404, 404, 431, 450, 450, 455, 532, 532, 532, 567, 567, 587, 603, 603, 629, 674, 674, 714, 735, 735, 735, 759, 759, 851, 851, 872, 898, 898, 913, 983, 1035, 1035, 1051, 1051, 1051, 1141, 1141, 1165, 1165, 1165, 1176], "ζ = 1/2": [150, 150, 153, 153, 153, 155, 155, 155, 237, 237, 254, 254, 254, 255, 255, 255, 285, 305, 305, 305, 329, 345, 345, 345, 371, 371, 388, 408, 408, 408, 453, 453, 453, 514, 514, 514, 531, 542, 542, 542, 593, 593, 668, 668, 668, 724, 724, 724, 783, 783, 783, 850, 850, 850, 865, 865, 956, 1014, 1014, 1014, 1042, 1060, 1060, 1143, 1143, 1143, 1175, 1175, 1175], "ζ = 1": [148, 148, 148, 185, 185, 185, 204, 204, 204, 232, 232, 243, 243, 243, 293, 293, 293, 316, 316, 316, 350, 358, 358, 358, 359, 359, 366, 366, 366, 427, 427, 427, 482, 482, 482, 482, 530, 530, 571, 571, 571, 626, 626, 626, 714, 714, 723, 799, 799, 799, 810, 810, 810, 845, 893, 893, 893, 1021, 1021, 1021, 1055, 1055, 1055, 1109, 1160, 1160, 1178, 1178, 1178]}}, "density_of_states": {"bin_width_cm-1": 100, "percent_of_modes": [1, 11, 14, 15, 11, 9, 5, 9, 7, 2, 8, 9]}, "mean_frequency_cm-1": 569, "mean_frequency_by_element_cm-1": {"Mg": 306, "P": 593, "N": 673, "S": 241}, "debye_temperature_of_the_mean_frequency_K": 1092, "widest_gap_cm-1": 49, "branch_groups": [{"branches": 57, "range_cm-1": [0, 956], "kinetic_energy_percent": {"N": 46, "P": 28, "Mg": 21}}, {"branches": 3, "range_cm-1": [983, 1035], "kinetic_energy_percent": {"N": 82, "P": 18}}, {"branches": 3, "range_cm-1": [1042, 1060], "kinetic_energy_percent": {"N": 84, "P": 16}}, {"branches": 6, "range_cm-1": [1109, 1186], "kinetic_energy_percent": {"N": 84, "P": 16}}], "zero_point_energy_meV_per_atom": 105.9, "vibrational_free_energy_meV_per_atom": {"50 K": 106, "100 K": 105, "200 K": 101, "298 K": 92, "600 K": 35, "1000 K": -90}, "vibrational_entropy_J_per_K_mol_atoms": {"50 K": 0.3, "100 K": 1.8, "200 K": 6.7, "298 K": 11.6, "600 K": 24.1, "1000 K": 35.4}, "isochoric_heat_capacity_J_per_K_mol_atoms": {"50 K": 0.9, "100 K": 4.1, "200 K": 10.2, "298 K": 14.5, "600 K": 20.8, "1000 K": 23.3}, "isochoric_specific_heat_at_298_K_J_per_g_K": 0.688, "mean_on_site_force_constant_N_per_m": {"Mg": 155, "P": 795, "N": 463, "S": 125}, "rms_displacement_along_one_axis_at_298_K_Å": {"Mg": 0.076, "P": 0.054, "N": 0.069, "S": 0.081}, "rms_displacement_along_one_axis_at_0_K_Å": {"Mg": 0.052, "P": 0.037, "N": 0.051, "S": 0.05}}, "ground_state": {"method": "r²SCAN", "program": "dft", "energy_above_hull_meV_per_atom": 0, "magnetic_order": "none"}, "notes_on_the_results": {"notes": ["The zone's boundary is listed only where a wave doubles the cell. The softest mode there has 42% of its kinetic energy on P, 35% on N and 23% on Mg, and moves the atoms mostly across the wavevector."]}, "run_times": {"this_property": ["r²SCAN single point, 9 runs (23 atoms, 32 k-points): 13 to 43 s each on 4 vCPUs (AMD EPYC), summing to 4.6 min.", "r²SCAN single point, 38 runs: from 8 s (46 atoms, 16 k-points) to 39 s (92 atoms, 2×2×2 k-mesh) on 16 vCPUs (AMD EPYC), summing to 12 min.", "r²SCAN DFPT permittivity and Born charges with their ground state (23 atoms, 32 k-points, further k-points of its own for the field's response): 8 s on 16 vCPUs (AMD EPYC).", "phonopy, phonon spectrum and thermal properties from given force constants (23 atoms): 4 s on 4 vCPUs (Intel Xeon).", "phonopy, phonon density of states from given force constants (23 atoms): 2 s on 4 vCPUs (Intel Xeon).", "phonopy, phonon dispersion from given force constants (23 atoms): 2 s on 4 vCPUs (Intel Xeon).", "Together these used 3.6 vCPU-hours."]}}